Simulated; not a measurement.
{"formula": "MnAgAu4Al2", "space_group": "R-3m", "property": "relaxed structure and formation energy", "method": {"name": "r²SCAN", "program": "our DFT code", "known_error": "On magnetic metals in our tests, it missed measured formation enthalpies by 0.08 eV per atom and volumes by 2% on average. Its competing phases and elements may have used any of our builds. Put on one zero, their energies agreed within 0.13 meV per atom in nine of ten, but about one magnetic run in fifty ended in another state."}, "notes": ["A learned potential took the relaxation's first steps, and DFT finished it. No distortion of lower symmetry was looked for, except any that an order of spins or orbitals brings, so the crystal may be unstable against one.", "The values with spin–orbit coupling rest on a further run, with no atom moved and the spins started along c. All the others leave it out. In our tests on six compounds, our DFT code and VASP differed by 0.01 eV per atom on average in the coupling's effect on the formation energy.", "The hull is built from a list of measured and predicted phases of these elements, in the same method. Most of those were relaxed by a learned potential and then loosely by DFT, which in a few left the potential's cell as it was.", "In our tests the cohesive energies of 22 transition metals missed by 0.4 eV per atom on average, and a compound carries its elements' errors in proportion.", "The states at the Fermi level are averaged over about 0.1 eV.", "A label such as Au1 counts that element's sites, in the structure's order.", "Our list of phases has no other structure of this formula, so none was compared.", "r²SCAN can give a metal moments that are too large, or that the real one lacks, and can choose the wrong order."], "values": {"formation_energy_eV_per_atom": -0.282, "energy_above_hull_meV_per_atom": 38, "cohesive_energy_eV_per_atom": 3.65, "band_gap_eV": 0.0, "states_at_fermi_level_per_eV_per_atom": 0.3, "unenhanced_sommerfeld_coefficient_mJ_per_K2_per_mol_of_atoms": 0.72, "density_g_per_cm3": 12.7, "volume_Å3_per_atom": 16.42, "magnetic_order": "antiferromagnetic", "kind_of_order_is_decided_in_this_method": true, "net_moment_μB_per_formula_unit": 0.0, "formation_energy_with_spin_orbit_eV_per_atom": -0.297, "band_gap_with_spin_orbit_eV": 0.0, "states_at_fermi_level_with_spin_orbit_per_eV_per_atom": 0.31, "dimensions_of_bonding": 3, "is_polar": false, "nearest_neighbours_Å": {"Mn–Au": 2.67, "Au–Al": 2.71, "Ag–Au": 2.81}, "neighbours": {"Mn": "8 Au (2 at 2.67 and 6 at 2.74 Å) [cube]", "Ag": "8 Au (6 at 2.81 and 2 at 2.89 Å) and 6 Al at 3.18 Å", "Au1": "1 Mn at 2.67 Å, 4 Al (3 at 2.73 and 1 at 2.85 Å), 3 Ag at 2.81 Å and 3 Au at 3.21 Å", "Au2": "4 Al (1 at 2.71 and 3 at 2.82 Å), 3 Mn at 2.74 Å, 1 Ag at 2.89 Å and 6 Au (3 at 3.08 and 3 at 3.21 Å)", "Al": "8 Au at 2.71 to 2.85 Å and 3 Ag at 3.18 Å"}, "shortest_distances_of_other_pairs_Å": {"Mn–Al": 3.22}, "lowest_mixture_of_other_formulas": [{"formula": "Au7Al4", "space_group": "P2_1/m", "share_of_atoms": 0.321, "formation_energy_eV_per_atom": -0.349, "structure_is_from": "our own calculations"}, {"formula": "Mn2Au3", "space_group": "I4/mmm", "share_of_atoms": 0.312, "formation_energy_eV_per_atom": -0.326, "structure_is_from": "Alexandria"}, {"formula": "AuAl2", "space_group": "Fm-3m", "share_of_atoms": 0.2, "formation_energy_eV_per_atom": -0.483, "structure_is_from": "the Materials Project"}, {"formula": "Ag3Au", "space_group": "Pm-3m", "share_of_atoms": 0.167, "formation_energy_eV_per_atom": -0.059, "structure_is_from": "the Materials Project"}], "energy_above_that_mixture_meV_per_atom": 38}, "structure": {"cell": {"a": 4.524, "c": 22.236}, "sites": [["Mn", "3a", 0, 0, 0], ["Ag", "3b", 0, 0, 0.5], ["Au", "6c", 0, 0, 0.1203], ["Au", "6c", 0, 0, 0.3701], ["Al", "6c", 0, 0, 0.2483]], "relaxed_in": "r²SCAN", "before_relaxation": {"source": "a calculated one from the Alexandria database", "space_group": "R-3m", "cell": {"a": 4.548, "c": 22.496}, "sites": [["Mn", "3a", 0, 0, 0], ["Ag", "3b", 0, 0, 0.5], ["Au", "6c", 0, 0, 0.1194], ["Au", "6c", 0, 0, 0.3698], ["Al", "6c", 0, 0, 0.2487]]}}, "notes_on_the_results": {"notes": ["The formation energy is relative to antiferromagnetic δ-Mn (lower in r²SCAN than its usual form), fcc Ag, fcc Au and fcc Al."]}, "run_times": {"relaxation_and_ground_state": ["The learned potential PET-OMat, first guess at the structure, which DFT may not use (8 atoms): 8 s on 4 vCPUs (Intel Xeon).", "Our DFT code, r²SCAN single point, 3 runs (spin-polarised): from 9 s (8 atoms, 64 k-points) to 21 s (16 atoms, 128 k-points, light settings) on 4 vCPUs (AMD EPYC), summing to 43 s.", "Our DFT code, r²SCAN single point, 4 runs (spin-polarised): from 11 s (16 atoms, 128 k-points, light settings) to 21 s (16 atoms, 432 k-points) on 16 vCPUs (AMD EPYC), summing to 59 s.", "Our DFT code, r²SCAN relaxation, 3 runs (spin-polarised, 4 steps): from 10 s (8 atoms, 256 k-points) to 19 s (8 atoms, 864 k-points) on 16 vCPUs (AMD EPYC), summing to 45 s.", "Our DFT code, r²SCAN relaxation (16 atoms, 128 k-points, spin-polarised, 5 steps): 2.2 min on 16 vCPUs (AMD EPYC).", "Our DFT code, r²SCAN single point, 2 runs (16 atoms, 432 k-points, spin-polarised): 66 to 74 s each on 16 vCPUs (AMD EPYC).", "Our DFT code, r²SCAN single point with band energies (16 atoms, 432 k-points, bands at 104 k-points, spin-polarised): 37 s on 16 vCPUs (AMD EPYC).", "Our DFT code, r²SCAN single point with density of states (16 atoms, 100 k-points, 800-point k-mesh for the density of states, spin-polarised): 23 s on 16 vCPUs (AMD EPYC).", "Our DFT code, r²SCAN+SOC single point with density of states (16 atoms, 100 k-points, 800-point k-mesh for the density of states): 62 s on 16 vCPUs (AMD EPYC).", "Together these used 2.3 vCPU-hours."]}}